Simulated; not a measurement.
{"formula": "Mg0.756Zn0.244Te", "space_group": "F-43m", "property": "random alloy", "of": {"alloy": "Mg1-xZnxTe", "x": 0.244}, "method": {"name": "r²SCAN+rVV10 on a special quasirandom cell of 90 atoms, at 0 K and without the entropy of mixing; the gap is HSE06's without spin–orbit coupling, self-consistent on one k-point, plus what a dense mesh adds in the end members, and with degenerate band edges averaged", "program": "The DFT code, and icet 4.0 for the arrangement", "known_error": "In our tests on 14 alloys of tetrahedral semiconductors, the gap (with spin–orbit coupling, where that was calculated) was on average 0.2 eV narrower than the measured one (mostly at low temperature); outside the nitrides the bowing was on average 0.1 eV off, and usually too small; and six alloys' interaction parameters lay on average 0.03 eV from those fitted to phase diagrams, usually above."}, "notes": ["The gap with spin–orbit coupling is HSE06's, less the 0.26 eV that the coupling takes from the end members' gaps in r²SCAN+rVV10, in proportion.", "The distances are means over each shared site's 4 nearest atoms.", "The formation energy is relative to hcp Mg, hcp Zn and trigonal Te."], "structure": {"cell": {"a": 6.352}, "sites": [[{"Mg": 0.756, "Zn": 0.244}, "4a", 0, 0, 0], ["Te", "4c", 0.25, 0.25, 0.25]], "relaxed_in": "r²SCAN+rVV10", "starting_structure": "one between the relaxed MgTe and ZnTe, both begun in the structure of MgTe, which is a calculated one from the Open Quantum Materials Database"}, "values": {"band_gap_eV": 2.97, "band_gap_with_spin_orbit_eV": 2.71, "gap_type": "direct", "valence_top_at": "Γ", "conduction_bottom_at": "Γ", "gaps_to_the_conduction_edge_at_other_points_eV": {"X": 3.4}, "bowing_at_this_x_eV": 0.61, "end_members_gaps_in_this_structure_eV": {"MgTe": 3.33, "ZnTe": 2.32}, "mixing_energy_meV_per_atom": 11.7, "interaction_parameter_eV_per_shared_site": 0.127, "formation_energy_eV_per_atom": -0.896, "density_g_per_cm3": 4.2, "volume_Å3_per_atom": 32.04, "volume_above_vegards_law_percent": -0.1, "mean_nearest_neighbour_distances_Å": {"Mg–Te": 2.78, "Zn–Te": 2.66}}, "ground_state": {"method": "r²SCAN+rVV10", "program": "dft", "energy_above_hull_meV_per_atom": 12}, "notes_on_the_results": {"notes": ["The structure is the supercell's average, in MgTe's symmetry, and the atoms lie up to 0.19 Å from its sites. A learned potential took the relaxation's first steps, and DFT finished it."]}, "run_times": {"this_property": ["r²SCAN+rVV10 single point, 3 runs (2 atoms): from 2 s (5×5×5 k-mesh) to 6 s (8×8×8 k-mesh) on 4 vCPUs, summing to 12 s.", "r²SCAN+rVV10 relaxation (2 atoms, 5×5×5 k-mesh, 4 steps): 3 s on 4 vCPUs (Intel Xeon 6975P-C).", "r²SCAN+rVV10 single point with band energies, 2 runs (2 atoms, 5×5×5 k-mesh): 2 s (bands at 47 k-points) and 2 s (bands at 11 k-points) on 4 vCPUs (AMD EPYC).", "r²SCAN+rVV10+SOC single point with band energies, 2 runs (2 atoms, 5×5×5 k-mesh): 3 s (bands at 8 k-points) and 3 s (with a search for the band edges over many further k-points) on 4 vCPUs (AMD EPYC).", "The learned potential PET-MAD, first guess at the structure, which DFT may not use (2 atoms): 7 s on 4 vCPUs (AMD EPYC).", "r²SCAN+rVV10 single point, 4 runs (2 atoms): from 4 s to 10 s (both of those: 360 k-points) on 4 vCPUs (AMD EPYC), summing to 24 s.", "r²SCAN+rVV10 relaxation (2 atoms, 6×6×6 k-mesh, 4 steps): 7 s on 4 vCPUs (AMD EPYC).", "r²SCAN+rVV10 relaxation (90 atoms, 2×2×2 k-mesh, 4 steps): 2.2 min on 16 vCPUs (AMD EPYC).", "r²SCAN+rVV10 single point with band energies, 4 runs (2 atoms): from 3 s to 6 s (both of those: 45 k-points, bands at 5 k-points) on 4 vCPUs (AMD EPYC), summing to 19 s.", "r²SCAN+rVV10 single point with band energies (90 atoms, 1 k-point, bands at 8 k-points): 65 s on 16 vCPUs (AMD EPYC).", "The learned potential PET-MAD, relaxations of the shaken end members, with the choice of their supercell (90 atoms): 50 s on 4 vCPUs (AMD EPYC).", "HSE06 single point with band energies, 4 runs (2 atoms, bands at 5 k-points): from 4 s (4×4×4 k-mesh) to 9 s (6×6×6 k-mesh) on 16 vCPUs, summing to 29 s.", "icet and the learned potential PET-MAD, search for a special quasirandom structure, and its relaxation to start DFT from (90 atoms): 44 s on 4 vCPUs (AMD EPYC).", "r²SCAN+rVV10+SOC single point with band energies, 2 runs (2 atoms, 45 k-points, bands at 5 k-points): 7 to 8 s each on 4 vCPUs (AMD EPYC).", "HSE06 single point with unfolded bands (90 atoms, 1 k-point, bands at 3 k-points): 57 min on 32 vCPUs (AMD EPYC).", "Together these used 32 vCPU-hours.", "Of these, the runs added for a random alloy's supercell (methods run: r²SCAN+rVV10, a learned potential, HSE06, r²SCAN+rVV10+SOC) used 32 vCPU-hours.", "A calculation may also rest on runs that weren't added for it.", "Its runs, timed or not, include those on its pure end members."]}}